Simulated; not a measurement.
{"formula": "Zn2Mo3O8", "space_group": "P6_3mc", "property": "relaxed structure and ground state", "method": {"name": "RPBE", "program": "dft", "in_general": "The crystal is relaxed with density functional theory in a plane-wave PAW code, using RPBE, a GGA functional, with spin. DFT starts from a learned potential's guess (PET-MAD or PET-OMat) where that lies near the starting structure, and from the starting structure too where the guess goes far. A few collinear magnetic orders are tried wherever a moment survives, and the relaxation keeps the starting symmetry unless such an order lowers it. All this is at 0 K, for perfectly ordered crystals, without zero-point energy, spin–orbit coupling, a Hubbard U or long-range dispersion forces."}, "structure": {"cell": {"a": 5.849, "c": 10.205}, "sites": [["Zn", "2b", "1/3", "2/3", 0], ["Zn", "2b", "1/3", "2/3", 0.4338], ["Mo", "6c", 0.145, 0.855, 0.6989], ["O", "2a", 0, 0, 0.0605], ["O", "2b", "1/3", "2/3", 0.804], ["O", "6c", 0.1655, 0.8345, 0.3135], ["O", "6c", 0.4878, 0.5122, 0.5854]], "relaxed_in": "RPBE", "starting_structure": "a measured one from the Crystallography Open Database", "before_relaxation": {"space_group": "P6_3mc", "cell": {"a": 5.784, "c": 9.9}, "sites": [["Zn", "2b", "1/3", "2/3", 0], ["Zn", "2b", "1/3", "2/3", 0.4353], ["Mo", "6c", 0.146, 0.854, 0.6986], ["O", "2a", 0, 0, 0.0567], ["O", "2b", "1/3", "2/3", 0.8034], ["O", "6c", 0.1672, 0.8328, 0.3152], ["O", "6c", 0.4884, 0.5116, 0.5823]]}}, "values": {"volume_Å3_per_atom": 11.63, "density_g_per_cm3": 6.0, "formation_energy_eV_per_atom": -1.635, "band_gap_eV": 1.69, "least_direct_gap_eV": 1.71, "magnetic_order": "none"}, "measured": ["Measured at an unlisted temperature: a = 5.784 Å and c = 9.900 Å (Abe et al., Journal of Solid State Chemistry, 2009; COD 1563740). The relaxed volume is 5.4% larger. In the measured cell, the relaxed fractional coordinates put every atom within 0.04 Å of its measured place."], "notes_on_the_results": {"notes": ["Relaxed Zn₂Mo₃O₈: space group P6_3mc, 26 atoms in the primitive cell, 11.63 Å³ per atom, 6.00 g/cm³", "Neighbours: Zn1 has 4 O (1 at 2.00 and 3 at 2.01 Å) [ZnO₄ tetrahedron, angles 103 to 116°]. Zn2 has 6 O (3 at 2.10 and 3 at 2.20 Å) [ZnO₆ octahedron, angles 76 to 97°]. Mo has 6 O at 1.97 to 2.19 Å and 2 Mo at 2.54 Å [MoO₆ octahedron, uneven bonds, angles 79 to 100°]. O1 has 3 Mo at 2.04 Å. O2 has 1 Zn at 2.00 Å and 3 Mo at 2.19 Å. O3 has 2 Mo at 1.97 Å and 1 Zn at 2.10 Å. O4 has 2 Zn at 2.01 and 2.20 Å and 2 Mo at 2.11 Å. The shortest Zn–Mo distance is 3.31 Å and Zn–Zn 3.44 Å.", "Formation energy: −1.635 eV per atom, from hcp Zn (space group P6_3/mmc), bcc Mo (space group Im-3m) and O₂ molecules.", "Magnetism: no moments survive from a start with parallel spins.", "Band gap (RPBE): 1.69 eV, indirect, from a point near k = (0.33, 0.19, 0) to M. At their nearest, the two edges' k-points lie 0.22 Å⁻¹ apart. The least direct gap is 1.71 eV, at a point near k = (0.38, 0, 0). Here k is in the reciprocal axes of the conventional cell."]}, "run_times": {"this_calculation": ["The learned potential PET-MAD, first guess at the structure, which DFT may not use (26 atoms): 13 s on 4 vCPUs (AMD EPYC).", "RPBE single point, 2 runs (26 atoms): 32 s (48 k-points, spin-polarised) and 33 s (196 k-points) on 4 vCPUs (Intel Xeon).", "RPBE relaxation (26 atoms, 48 k-points, 9 steps): 28 s on 4 vCPUs (AMD EPYC).", "RPBE single point with band energies, 2 runs (26 atoms, 48 k-points): 32 s (bands at 41 k-points) and 36 s (bands at 28 k-points) on 4 vCPUs (AMD EPYC).", "Together these used 12 vCPU-minutes."]}}